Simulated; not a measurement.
{"formula": "CuCN2", "space_group": "Cmcm", "property": "shifts of the vibrations at Γ with pressure", "method": {"name": "harmonic modes at Γ, from force constants by displacements in r²SCAN+rVV10, in cells with 1% less and more volume, with the shape and atoms relaxed, in the same magnetic order", "program": "The DFT code, with our own scripts for the modes and their slopes", "known_error": "We haven't tested a magnet's slopes against measurement, but in 14 insulators without moments, half of 62 measured slopes, all under 10 cm⁻¹ per GPa, were met within 0.4."}, "notes": ["A Grüneisen parameter is −d ln ν/d ln V, and a slope is that times the frequency over the bulk modulus, both at zero pressure and 0 K.", "Under 50 cm⁻¹ neither a Grüneisen parameter nor a slope counts as a value, since a small error in the forces can change them much.", "In our tests, two codes' Grüneisen parameters differed by up to 0.15 for lines above 170 cm⁻¹, and mostly by up to 0.4 for those from 90 to 150, and none under 90 was compared. For a line near 90 cm⁻¹ that pressure softens fast, they were −5.9 and −4.4.", "Polar modes are taken at their transverse frequencies.", "The remaining notes are on the crystal's structure and ground state.", "A non-collinear magnetic order, of which none was calculated, may be lower.", "Without a U, the gap in r²SCAN+rVV10 of a compound with moments on an open d shell can be several times too narrow.", "r²SCAN+rVV10 can choose the wrong magnetic order, or give one to a crystal that really has none."], "caution": "Some of these results are doubtful; see the notes after them.", "structure": {"cell": {"a": 2.965, "b": 6.095, "c": 9.386}, "sites": [["Cu", "4a", 0, 0, 0], ["C", "4c", 0, 0.3885, 0.25], ["N", "8f", 0, 0.3807, 0.1195]], "relaxed_in": "r²SCAN+rVV10", "starting_structure": "a measured one from the Crystallography Open Database"}, "values": {"highest_mode_slope_cm-1_per_GPa": 4.0, "highest_mode_gruneisen_parameter": 0.1, "least_gruneisen_parameter_of_modes_from_50_cm-1": -1.9, "modes": [{"frequency_cm-1": 16, "symmetry": "B1u", "allowed_in": "infrared", "gruneisen_parameter": null, "slope_cm-1_per_GPa": null, "kinetic_energy_and_motion": "Cu 75%, N 25%"}, {"frequency_cm-1": 65, "symmetry": "Au", "allowed_in": "neither Raman nor infrared", "gruneisen_parameter": -1.2, "slope_cm-1_per_GPa": -1.5, "kinetic_energy_and_motion": "Cu 73%, N 27%"}, {"frequency_cm-1": 137, "symmetry": "B2u", "allowed_in": "infrared", "gruneisen_parameter": -0.8, "slope_cm-1_per_GPa": -1.9, "kinetic_energy_and_motion": "Cu 58%, N 28%"}, {"frequency_cm-1": 141, "symmetry": "B1u", "allowed_in": "infrared", "gruneisen_parameter": -1.9, "slope_cm-1_per_GPa": -5.1, "kinetic_energy_and_motion": "N 72%, Cu 25%; turns CN₂ groups"}, {"frequency_cm-1": 161, "symmetry": "B3g", "allowed_in": "Raman", "gruneisen_parameter": 1.8, "slope_cm-1_per_GPa": 5.4, "kinetic_energy_and_motion": "N 95%; turns CN₂ groups"}, {"frequency_cm-1": 197, "symmetry": "Ag", "allowed_in": "Raman", "gruneisen_parameter": 0.57, "slope_cm-1_per_GPa": 2.1, "kinetic_energy_and_motion": "N 66%, C 34%; shifts CN₂ groups"}, {"frequency_cm-1": 231, "symmetry": "B1g", "allowed_in": "Raman", "gruneisen_parameter": 0.34, "slope_cm-1_per_GPa": 1.5, "kinetic_energy_and_motion": "N 58%, C 42%; shifts CN₂ groups"}, {"frequency_cm-1": 281, "symmetry": "B2u", "allowed_in": "infrared", "gruneisen_parameter": 0.19, "slope_cm-1_per_GPa": 1.0, "kinetic_energy_and_motion": "Cu 81%"}, {"frequency_cm-1": 287, "symmetry": "B2g", "allowed_in": "Raman", "gruneisen_parameter": 0.25, "slope_cm-1_per_GPa": 1.3, "kinetic_energy_and_motion": "N 100%; turns CN₂ groups"}, {"frequency_cm-1": 346, "symmetry": "B3u", "allowed_in": "infrared", "gruneisen_parameter": 0.09, "slope_cm-1_per_GPa": 0.6, "kinetic_energy_and_motion": "C 40%, Cu 36%, N 24%; shifts CN₂ groups"}, {"frequency_cm-1": 380, "symmetry": "B1u", "allowed_in": "infrared", "gruneisen_parameter": 0.26, "slope_cm-1_per_GPa": 1.8, "kinetic_energy_and_motion": "N 50%, Cu 38%; stretches Cu–N"}, {"frequency_cm-1": 382, "symmetry": "B3g", "allowed_in": "Raman", "gruneisen_parameter": 0.1, "slope_cm-1_per_GPa": 0.7, "kinetic_energy_and_motion": "N 77%, C 23%; shifts CN₂ groups"}, {"frequency_cm-1": 437, "symmetry": "Au", "allowed_in": "neither Raman nor infrared", "gruneisen_parameter": 0.05, "slope_cm-1_per_GPa": 0.4, "kinetic_energy_and_motion": "N 73%, Cu 27%; turns CN₂ groups"}, {"frequency_cm-1": 583, "symmetry": "B2u", "allowed_in": "infrared", "gruneisen_parameter": 0.0, "slope_cm-1_per_GPa": 0.0, "kinetic_energy_and_motion": "C 67%, N 33%; bends CN₂ groups"}, {"frequency_cm-1": 588, "symmetry": "Ag", "allowed_in": "Raman", "gruneisen_parameter": -0.02, "slope_cm-1_per_GPa": -0.2, "kinetic_energy_and_motion": "C 66%, N 34%; bends CN₂ groups"}, {"frequency_cm-1": 660, "symmetry": "B1g", "allowed_in": "Raman", "gruneisen_parameter": -0.16, "slope_cm-1_per_GPa": -2.0, "kinetic_energy_and_motion": "C 58%, N 42%; turns CN₂ groups"}, {"frequency_cm-1": 681, "symmetry": "B3u", "allowed_in": "infrared", "gruneisen_parameter": -0.14, "slope_cm-1_per_GPa": -1.8, "kinetic_energy_and_motion": "N 49%, C 48%; turns CN₂ groups"}, {"frequency_cm-1": 1305, "symmetry": "B2u", "allowed_in": "infrared", "gruneisen_parameter": 0.06, "slope_cm-1_per_GPa": 1.4, "kinetic_energy_and_motion": "N 100%; stretches C–N symmetrically"}, {"frequency_cm-1": 1322, "symmetry": "Ag", "allowed_in": "Raman", "gruneisen_parameter": 0.08, "slope_cm-1_per_GPa": 2.0, "kinetic_energy_and_motion": "N 100%; stretches C–N symmetrically"}, {"frequency_cm-1": 2019, "symmetry": "B1u", "allowed_in": "infrared", "gruneisen_parameter": 0.13, "slope_cm-1_per_GPa": 4.9, "kinetic_energy_and_motion": "C 73%, N 27%; stretches C–N antisymmetrically"}, {"frequency_cm-1": 2042, "symmetry": "B3g", "allowed_in": "Raman", "gruneisen_parameter": 0.1, "slope_cm-1_per_GPa": 4.0, "kinetic_energy_and_motion": "C 72%, N 28%; stretches C–N antisymmetrically"}], "bulk_modulus_GPa": 54, "percent_change_of_axes_for_1_percent_of_volume": {"a": 0.1, "b": 0.81, "c": 0.09}}, "ground_state": {"method": "r²SCAN+rVV10", "program": "dft", "energy_above_hull_meV_per_atom": 288, "magnetic_order": "antiferromagnetic"}, "notes_on_the_results": {"notes": ["The lowest frequency is too near zero to tell whether the crystal would distort, since for such a vibration a real one under 20 cm⁻¹ can't be told from an imaginary one.", "In its harmonic spectrum, by frozen waves, a mode at Γ or on the zone's boundary is too soft, beside the calculation's noise, to be sure of its frequency or that it's real."]}, "run_times": {"this_property": ["r²SCAN+rVV10 relaxation in a fixed cell, 6 runs (16 atoms, 216 k-points, spin-polarised): from 14 s (1 step) to 30 s (5 steps) on 16 vCPUs (Intel Xeon), summing to 2.2 min.", "r²SCAN+rVV10 finite-difference Γ-point phonons with their ground state, 4 runs (16 atoms, spin-polarised): from 6.1 min (216 k-points) to 16 min (960 k-points) on 16 vCPUs, summing to 42 min.", "Together these used 12 vCPU-hours."]}}